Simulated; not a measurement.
{"series": "on bare monoclinic ZrO₂(-111): HfCl₄ loses one Cl after another, the first as it arrives from the gas", "what_changes": "the number of ligands already lost", "about": "These values are gathered from the members' own records, and the series may have further members that aren't given here. A pair of members is compared in the methods that have both. The methods disagree on it if two put it in opposite orders, each by more than any stated margin, and it's otherwise too close to tell if one is within that margin. Signs are counted likewise. A percentage is null where the mean size is within the margin. Agreement between methods doesn't show that they're right.", "quantities": [{"quantity": "the reaction energy, in eV", "methods_and_checks": [{"for": ["0"], "about": "Plane-wave PAW DFT on slabs in the DFT code, with no zero-point terms. A learned potential proposed the structures, r²SCAN+rVV10 converged them, and any other method is a single point on those. This sort of step missed our check against measurements. Against 2 measured activation energies of water's and methanol's sticking on Si(001), with zero-point terms added, r²SCAN+rVV10 was off by 0.45 eV on average (123% of their mean size), and too low in each. On the same structures the error was 0.27 eV (74%) in HSE06-D3(BJ), 0.33 eV (92%) in rev-vdW-DF2, 0.15 eV (40%) in RPBE. An apparent activation energy of sticking is only a rough measure of the saddle's energy from the gas. No precursor was checked. RPBE has no dispersion term, so can put a state that dispersion binds, as it does a large adsorbed molecule, far too high. The methods' agreement is therefore also counted without it."}, {"for": ["1"], "about": "Plane-wave PAW DFT on slabs in the DFT code, with no zero-point terms. A learned potential proposed the structures, r²SCAN+rVV10 converged them, and any other method is a single point on those. This sort of step hasn't been checked against measurements. Where 17 of our saddles' energies from the gas were set against experiments, mostly for small molecules on silicon and metals, r²SCAN+rVV10 was off by 0.38 eV on average (70% of their mean size), and too low in 16. On the same structures the error was 0.30 eV (55%) in rev-vdW-DF2, 0.28 eV (51%) in RPBE. RPBE has no dispersion term, so can put a state that dispersion binds, as it does a large adsorbed molecule, far too high. The methods' agreement is therefore also counted without it."}], "members": [{"member": "0", "note": "Its own record lists a doubt.", "r²SCAN+rVV10": -3.41, "HSE06-D3(BJ)": -3.71, "rev-vdW-DF2": -2.9, "RPBE": -1.04, "ωB97M-V": -3.65}, {"member": "1", "r²SCAN+rVV10": 0.45, "HSE06-D3(BJ)": 0.37, "rev-vdW-DF2": 0.49, "RPBE": 0.62, "ωB97M-V": 0.46}], "agreement": {"margin": 0.03, "all methods but RPBE": {"on_each_member's_sign": {"agree": 2, "disagree": 0}, "on_each_pair's_order": {"agree": 1, "disagree": 0}}, "all methods": {"on_each_member's_sign": {"agree": 2, "disagree": 0}, "on_each_pair's_order": {"agree": 1, "disagree": 0}}, "HSE06-D3(BJ) against r²SCAN+rVV10": {"on_each_member's_sign": {"agree": 2, "disagree": 0}, "on_each_pair's_order": {"agree": 1, "disagree": 0}, "mean_difference": -0.19, "mean_absolute_difference_as_percent_of_the_mean_size": 9.8, "mean_absolute_difference_in_changes_between_members_as_percent_of_their_mean_size": 5.7}, "rev-vdW-DF2 against r²SCAN+rVV10": {"on_each_member's_sign": {"agree": 2, "disagree": 0}, "on_each_pair's_order": {"agree": 1, "disagree": 0}, "mean_difference": 0.275, "mean_absolute_difference_as_percent_of_the_mean_size": 14.2, "mean_absolute_difference_in_changes_between_members_as_percent_of_their_mean_size": 12.2}, "ωB97M-V against r²SCAN+rVV10": {"on_each_member's_sign": {"agree": 2, "disagree": 0}, "on_each_pair's_order": {"agree": 1, "disagree": 0}, "mean_difference": -0.115, "mean_absolute_difference_as_percent_of_the_mean_size": 6.5, "mean_absolute_difference_in_changes_between_members_as_percent_of_their_mean_size": 6.5}, "RPBE against r²SCAN+rVV10": {"on_each_member's_sign": {"agree": 2, "disagree": 0}, "on_each_pair's_order": {"agree": 1, "disagree": 0}, "mean_difference": 1.27, "mean_absolute_difference_as_percent_of_the_mean_size": 65.8, "mean_absolute_difference_in_changes_between_members_as_percent_of_their_mean_size": 57.0}}}]}